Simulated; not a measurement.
{"material": "amorphous Ta₂O₅ on GaP", "family": "amorphous insulators on silicon, germanium and other cubic channels", "design": {"channel": "GaP", "host": "Ta", "guest": null, "share": 0.1, "nitrogen": 0}, "what": "one periodic stack of amorphous Ta₂O₅ and GaP(001), with two interfaces", "formula": "Ga48Ta32O92P40", "method": "A stack is periodic, with two abrupt interfaces on GaP(001), and has no native oxide, interlayer, hydrogen or fixed charge. Both of the channel's faces end in Ga. The insulator has just enough extra anions to take the electrons of the faces' cut bonds. The insulator was melted and quenched between the faces by the learned potential PET-MAD, with every mass set to 25 u, under restraints that keep the channel whole, its back bonds free of anions, the anions apart and the film unpolarised. Then r²SCAN relaxed it for up to about eight steps at one k-point, with the channel's inner planes held, and lined up the two sides by the potentials at their atoms. The insulator's edges are medians over 6 cells of the glass alone, which PET-MAD quenched and r²SCAN relaxed. They are from PBE0 with 1/ε∞ of exact exchange, in one snapshot of PET-MAD's zero-point and 300 K vibrations. The channel's edges are HSE06's at r²SCAN's lattice, with the valence edge raised as spin–orbit coupling raises r²SCAN's. The code is our DFT code, but for the channel's lattice and spin–orbit shift and the glass's ε∞, which are VASP's.", "check_against_measurements": {"summary": "This method failed its check, against internal photoemission from one group on 12 channels and photoemission from seven groups on silicon. Between channels, a change in the insulator's conduction edge over the channel's valence edge was 0.68 eV off (root mean square), where 0.5 was allowed and predicting no change gives 0.70. A change of insulator was 0.69 eV off for electrons, against 0.64, and 0.87 for holes, against 0.92. Without silica, both were about twice as far off as predicting no change. Against internal photoemission, the conduction edges of insulators other than silica lay 0.5 eV too low on silicon, on average, and 0.5 eV too high on germanium. Barriers for holes were 0.7 eV too high on average, and Al₂O₃'s and HfO₂'s on silicon 0.9 to 2.3 eV too high. Nine of the alloy channels weren't compared, SiGe among them. The channel's gap, which the barrier for electrons subtracts, is unchecked, as are the density, the permittivity and the bonds.", "properties": {}}, "caveats": ["The potential feels no long-range field, and it sets where the ions near the interface end up, and so the interface's dipole. Melting eight pairs again in r²SCAN moved their mean barriers by up to 0.7 eV, and the standard errors leave that out.", "A stack has a gap if r²SCAN gives it over 0.3 eV at its one k-point. The others are averaged in, and the mean is unsound if they are the majority.", "By our own rule, a cell is partly crystallised if its cations' strongest Bragg peak is over half a perfect crystal's. Glassy ones have 0.15 to 0.4 of it, and some lie between.", "The hybrid's gaps of these glasses can miss those of real films by about 2 eV either way. Silica's is 9.9 eV against a measured 8.9 (Afanas'ev and Stesmans, 2000)."], "this_stack": {"electron_barrier_ev": 0.709, "hole_barrier_ev": 2.733, "r2scan_gap_at_one_k_point_ev": 2.017}, "mean_of_all_stacks": {"electron_barrier_ev": 0.711, "hole_barrier_ev": 2.731, "percent_with_a_gap": 100.0}, "partly_crystallised": false, "strongest_bragg_peak_of_the_cations": 0.39, "mean_atom_of_the_channel_faces": {"bonds_to_insulator_anions": 2.062, "bonds_to_insulator_cations": 0.0, "bonds_along_the_face": 0.0, "share_with_under_four_bonds": 0.062}, "largest_force_left_ev_angstrom": 0.118, "quench_ps": 13.8, "structure_from_learned_potential": {"lattice_angstrom": [[10.9, 0.0, 0.0], [0.0, 10.9, 0.0], [0.0, 0.0, 32.891]], "sites_fractional": [["Ga", 0.9725, 0.9616, 0.4068], ["Ga", 0.2646, 0.2344, 0.4164], ["Ga", 0.0142, 0.5166, 0.4121], ["Ga", 0.2207, 0.7255, 0.4119], ["Ga", 0.5169, 0.0154, 0.4168], ["Ga", 0.7246, 0.2327, 0.4221], ["Ga", 0.4502, 0.4647, 0.4183], ["Ga", 0.77, 0.7553, 0.413], ["P", 0.1294, 0.3669, 0.376], ["P", 0.381, 0.1164, 0.3717], ["P", 0.1241, 0.87, 0.3695], ["P", 0.3634, 0.6135, 0.374], ["P", 0.6196, 0.3755, 0.3791], ["P", 0.8722, 0.1277, 0.3776], ["P", 0.6222, 0.8672, 0.3762], ["P", 0.8778, 0.6235, 0.37], ["Ga", 0.0002, 0.2486, 0.3339], ["Ga", 0.2516, 0.0004, 0.3307], ["Ga", 0.9968, 0.7473, 0.3287], ["Ga", 0.2448, 0.4917, 0.3314], ["Ga", 0.5025, 0.2509, 0.333], ["Ga", 0.746, 0.998, 0.3339], ["Ga", 0.4966, 0.7438, 0.3338], ["Ga", 0.7448, 0.4953, 0.3333], ["P", 0.125, 0.125, 0.29], ["P", 0.375, 0.375, 0.29], ["P", 0.125, 0.625, 0.29], ["P", 0.375, 0.875, 0.29], ["P", 0.625, 0.125, 0.29], ["P", 0.875, 0.375, 0.29], ["P", 0.625, 0.625, 0.29], ["P", 0.875, 0.875, 0.29], ["Ga", 0.0, 0.0, 0.2486], ["Ga", 0.25, 0.25, 0.2486], ["Ga", 0.0, 0.5, 0.2486], ["Ga", 0.25, 0.75, 0.2486], ["Ga", 0.5, 0.0, 0.2486], ["Ga", 0.75, 0.25, 0.2486], ["Ga", 0.5, 0.5, 0.2486], ["Ga", 0.75, 0.75, 0.2486], ["P", 0.125, 0.375, 0.2071], ["P", 0.375, 0.125, 0.2071], ["P", 0.125, 0.875, 0.2071], ["P", 0.375, 0.625, 0.2071], ["P", 0.625, 0.375, 0.2071], ["P", 0.875, 0.125, 0.2071], ["P", 0.625, 0.875, 0.2071], ["P", 0.875, 0.625, 0.2071], ["Ga", 0.0, 0.25, 0.1657], ["Ga", 0.25, 0.0, 0.1657], ["Ga", 0.0, 0.75, 0.1657], ["Ga", 0.25, 0.5, 0.1657], ["Ga", 0.5, 0.25, 0.1657], ["Ga", 0.75, 0.0, 0.1657], ["Ga", 0.5, 0.75, 0.1657], ["Ga", 0.75, 0.5, 0.1657], ["P", 0.125, 0.125, 0.1243], ["P", 0.375, 0.375, 0.1243], ["P", 0.125, 0.625, 0.1243], ["P", 0.375, 0.875, 0.1243], ["P", 0.625, 0.125, 0.1243], ["P", 0.875, 0.375, 0.1243], ["P", 0.625, 0.625, 0.1243], ["P", 0.875, 0.875, 0.1243], ["Ga", 0.0077, 0.9942, 0.0848], ["Ga", 0.2545, 0.2491, 0.0812], ["Ga", 0.003, 0.4992, 0.0806], ["Ga", 0.2504, 0.7501, 0.0825], ["Ga", 0.5016, 0.0029, 0.08], ["Ga", 0.7493, 0.2517, 0.0831], ["Ga", 0.4978, 0.5023, 0.0827], ["Ga", 0.7524, 0.749, 0.0852], ["P", 0.1339, 0.3746, 0.038], ["P", 0.3857, 0.1367, 0.0355], ["P", 0.1436, 0.8897, 0.0422], ["P", 0.3658, 0.6185, 0.0402], ["P", 0.6326, 0.3874, 0.0418], ["P", 0.8776, 0.118, 0.0473], ["P", 0.638, 0.8711, 0.0413], ["P", 0.8778, 0.6392, 0.0413], ["Ga", 0.0098, 0.2287, 0.006], ["Ga", 0.2481, 0.0372, 0.9894], ["Ga", 0.9989, 0.7859, 0.0049], ["Ga", 0.2584, 0.4876, 0.9864], ["Ga", 0.4978, 0.2898, 0.9949], ["Ga", 0.7824, 0.9825, 0.0018], ["Ga", 0.5113, 0.7372, 0.0067], ["Ga", 0.7422, 0.5265, 0.9992], ["Ta", 0.8532, 0.4355, 0.4922], ["O", 0.3484, 0.3208, 0.762], ["O", 0.1175, 0.5012, 0.749], ["O", 0.7487, 0.1872, 0.6373], ["O", 0.5621, 0.6946, 0.6347], ["O", 0.1279, 0.4581, 0.9486], ["O", 0.1589, 0.0854, 0.748], ["O", 0.4067, 0.4163, 0.9682], ["O", 0.9537, 0.7722, 0.8198], ["O", 0.9057, 0.5039, 0.7977], ["O", 0.976, 0.5884, 0.8772], ["Ta", 0.5951, 0.6298, 0.4948], ["O", 0.5184, 0.4349, 0.611], ["O", 0.3293, 0.6192, 0.9433], ["Ta", 0.3316, 0.8036, 0.9241], ["O", 0.0609, 0.3082, 0.7942], ["Ta", 0.8525, 0.0552, 0.6221], ["O", 0.7506, 0.2738, 0.4774], ["Ta", 0.5169, 0.95, 0.5255], ["O", 0.7208, 0.4699, 0.6456], ["O", 0.6549, 0.0886, 0.4315], ["O", 0.5592, 0.899, 0.5795], ["O", 0.7307, 0.6485, 0.7088], ["Ta", 0.2892, 0.9815, 0.7676], ["O", 0.6096, 0.3264, 0.691], ["Ta", 0.6085, 0.2986, 0.6346], ["O", 0.446, 0.0039, 0.4686], ["O", 0.8948, 0.3289, 0.5337], ["O", 0.7077, 0.9679, 0.7664], ["O", 0.533, 0.4364, 0.8919], ["Ta", 0.5928, 0.2864, 0.86], ["O", 0.2094, 0.1036, 0.4514], ["Ta", 0.6849, 0.8024, 0.7428], ["O", 0.7142, 0.6679, 0.4553], ["O", 0.2944, 0.46, 0.8216], ["Ta", 0.9152, 0.7523, 0.5799], ["O", 0.941, 0.5832, 0.4961], ["O", 0.4771, 0.187, 0.6385], ["O", 0.2458, 0.2309, 0.6772], ["Ta", 0.4474, 0.4712, 0.7782], ["O", 0.0923, 0.6511, 0.4409], ["O", 0.2746, 0.2006, 0.8428], ["O", 0.549, 0.811, 0.7848], ["Ta", 0.3625, 0.0908, 0.6716], ["O", 0.1478, 0.0796, 0.8963], ["O", 0.0781, 0.7121, 0.7123], ["Ta", 0.9149, 0.6906, 0.6949], ["O", 0.0157, 0.8757, 0.889], ["O", 0.493, 0.6917, 0.8928], ["O", 0.6006, 0.6052, 0.9724], ["Ta", 0.4888, 0.5514, 0.9297], ["O", 0.7071, 0.0682, 0.9618], ["Ta", 0.0236, 0.0031, 0.9282], ["O", 0.7215, 0.6255, 0.8654], ["O", 0.6251, 0.8841, 0.8535], ["Ta", 0.1129, 0.8116, 0.8444], ["O", 0.5818, 0.4986, 0.7431], ["O", 0.8972, 0.1008, 0.914], ["O", 0.3999, 0.0575, 0.725], ["Ta", 0.1094, 0.141, 0.6946], ["O", 0.3769, 0.9366, 0.8878], ["O", 0.6981, 0.4912, 0.508], ["O", 0.9114, 0.5167, 0.7064], ["O", 0.2192, 0.7407, 0.8823], ["Ta", 0.1994, 0.6554, 0.7511], ["O", 0.9122, 0.4076, 0.4391], ["Ta", 0.5737, 0.8674, 0.6383], ["O", 0.8891, 0.2852, 0.9709], ["O", 0.3511, 0.5813, 0.7432], ["O", 0.3408, 0.9611, 0.5325], ["O", 0.9184, 0.9094, 0.9742], ["Ta", 0.5931, 0.7131, 0.8375], ["O", 0.563, 0.8065, 0.5007], ["Ta", 0.8662, 0.6298, 0.8313], ["O", 0.3622, 0.3437, 0.441], ["O", 0.3322, 0.129, 0.9468], ["O", 0.9798, 0.0899, 0.6584], ["O", 0.1684, 0.6877, 0.8049], ["O", 0.425, 0.021, 0.8026], ["O", 0.4841, 0.6007, 0.816], ["O", 0.0466, 0.6964, 0.9597], ["O", 0.8588, 0.8082, 0.5244], ["Ta", 0.322, 0.1004, 0.8918], ["O", 0.7331, 0.6944, 0.7945], ["Ta", 0.7676, 0.2144, 0.9397], ["O", 0.8522, 0.111, 0.567], ["O", 0.8447, 0.5194, 0.9541], ["Ta", 0.6243, 0.5707, 0.6016], ["O", 0.3044, 0.8311, 0.4452], ["O", 0.9356, 0.9121, 0.5976], ["O", 0.8541, 0.8304, 0.7237], ["Ta", 0.9979, 0.5583, 0.9335], ["O", 0.2116, 0.9002, 0.9511], ["O", 0.427, 0.9474, 0.645], ["O", 0.0529, 0.7133, 0.5493], ["O", 0.2097, 0.0082, 0.67], ["Ta", 0.749, 0.2092, 0.5346], ["Ta", 0.9735, 0.3986, 0.7524], ["O", 0.1098, 0.8825, 0.4905], ["O", 0.4771, 0.1886, 0.8849], ["Ta", 0.7154, 0.4609, 0.7076], ["Ta", 0.9892, 0.7536, 0.4921], ["O", 0.9037, 0.8427, 0.4409], ["O", 0.7787, 0.6391, 0.5822], ["O", 0.7471, 0.2891, 0.8862], ["O", 0.5477, 0.6136, 0.5524], ["O", 0.1913, 0.9392, 0.817], ["O", 0.5897, 0.85, 0.6984], ["O", 0.7315, 0.9393, 0.6391], ["O", 0.9292, 0.7074, 0.6397], ["O", 0.6325, 0.0794, 0.5233], ["O", 0.0182, 0.277, 0.7135], ["O", 0.0914, 0.1043, 0.9766], ["Ta", 0.2328, 0.3157, 0.8041], ["Ta", 0.5953, 0.9895, 0.8093], ["O", 0.6461, 0.1412, 0.8289], ["O", 0.6226, 0.2935, 0.9572], ["O", 0.5502, 0.364, 0.8118], ["O", 0.4469, 0.8281, 0.9657], ["O", 0.4751, 0.5627, 0.4641], ["Ta", 0.2663, 0.9629, 0.4784], ["O", 0.8001, 0.3573, 0.7437], ["O", 0.2771, 0.8289, 0.7465], ["O", 0.6618, 0.2921, 0.5722]]}, "structure_after_r2scan": {"lattice_angstrom": [[10.9, 0.0, 0.0], [0.0, 10.9, 0.0], [0.0, 0.0, 32.891]], "sites_fractional": [["Ga", 0.9763, 0.9676, 0.4065], ["Ga", 0.2651, 0.2393, 0.4162], ["Ga", 0.0154, 0.5174, 0.4121], ["Ga", 0.2215, 0.7298, 0.4114], ["Ga", 0.5179, 0.0174, 0.417], ["Ga", 0.7261, 0.2299, 0.423], ["Ga", 0.4505, 0.4688, 0.4172], ["Ga", 0.7725, 0.7664, 0.4105], ["P", 0.1311, 0.3701, 0.3757], ["P", 0.3816, 0.1192, 0.3721], ["P", 0.1248, 0.873, 0.3688], ["P", 0.3638, 0.6173, 0.3731], ["P", 0.6209, 0.3761, 0.3801], ["P", 0.873, 0.1305, 0.3772], ["P", 0.6219, 0.8729, 0.3745], ["P", 0.8782, 0.6251, 0.3704], ["Ga", 0.0012, 0.2507, 0.3334], ["Ga", 0.2536, 0.0023, 0.3305], ["Ga", 0.9977, 0.7481, 0.3287], ["Ga", 0.2463, 0.494, 0.3309], ["Ga", 0.5039, 0.2526, 0.3332], ["Ga", 0.7475, 0.0008, 0.333], ["Ga", 0.4974, 0.7457, 0.3329], ["Ga", 0.7452, 0.4956, 0.3334], ["P", 0.125, 0.125, 0.29], ["P", 0.375, 0.375, 0.29], ["P", 0.125, 0.625, 0.29], ["P", 0.375, 0.875, 0.29], ["P", 0.625, 0.125, 0.29], ["P", 0.875, 0.375, 0.29], ["P", 0.625, 0.625, 0.29], ["P", 0.875, 0.875, 0.29], ["Ga", 0.0, 0.0, 0.2486], ["Ga", 0.25, 0.25, 0.2486], ["Ga", 0.0, 0.5, 0.2486], ["Ga", 0.25, 0.75, 0.2486], ["Ga", 0.5, 0.0, 0.2486], ["Ga", 0.75, 0.25, 0.2486], ["Ga", 0.5, 0.5, 0.2486], ["Ga", 0.75, 0.75, 0.2486], ["P", 0.125, 0.375, 0.2071], ["P", 0.375, 0.125, 0.2071], ["P", 0.125, 0.875, 0.2071], ["P", 0.375, 0.625, 0.2071], ["P", 0.625, 0.375, 0.2071], ["P", 0.875, 0.125, 0.2071], ["P", 0.625, 0.875, 0.2071], ["P", 0.875, 0.625, 0.2071], ["Ga", 0.0, 0.25, 0.1657], ["Ga", 0.25, 0.0, 0.1657], ["Ga", 0.0, 0.75, 0.1657], ["Ga", 0.25, 0.5, 0.1657], ["Ga", 0.5, 0.25, 0.1657], ["Ga", 0.75, 0.0, 0.1657], ["Ga", 0.5, 0.75, 0.1657], ["Ga", 0.75, 0.5, 0.1657], ["P", 0.125, 0.125, 0.1243], ["P", 0.375, 0.375, 0.1243], ["P", 0.125, 0.625, 0.1243], ["P", 0.375, 0.875, 0.1243], ["P", 0.625, 0.125, 0.1243], ["P", 0.875, 0.375, 0.1243], ["P", 0.625, 0.625, 0.1243], ["P", 0.875, 0.875, 0.1243], ["Ga", 0.0056, 0.9957, 0.0845], ["Ga", 0.2518, 0.2503, 0.0806], ["Ga", 0.0007, 0.4998, 0.0806], ["Ga", 0.25, 0.7503, 0.0822], ["Ga", 0.4986, 0.0041, 0.08], ["Ga", 0.7468, 0.253, 0.0832], ["Ga", 0.4954, 0.504, 0.0825], ["Ga", 0.7492, 0.7506, 0.0848], ["P", 0.1262, 0.3732, 0.0365], ["P", 0.3792, 0.1345, 0.0346], ["P", 0.1378, 0.8865, 0.0411], ["P", 0.3606, 0.6164, 0.0395], ["P", 0.6272, 0.3861, 0.0411], ["P", 0.8717, 0.1168, 0.047], ["P", 0.6305, 0.8696, 0.0405], ["P", 0.8717, 0.6362, 0.0408], ["Ga", 0.9992, 0.2272, 0.0042], ["Ga", 0.2352, 0.0301, 0.9894], ["Ga", 0.9903, 0.7817, 0.0043], ["Ga", 0.2471, 0.487, 0.9848], ["Ga", 0.4902, 0.2887, 0.9948], ["Ga", 0.7742, 0.9814, 0.0019], ["Ga", 0.5027, 0.7368, 0.0048], ["Ga", 0.735, 0.5244, 0.998], ["Ta", 0.8527, 0.4384, 0.4905], ["O", 0.3272, 0.3117, 0.761], ["O", 0.0941, 0.4852, 0.7466], ["O", 0.6999, 0.1745, 0.6289], ["O", 0.5803, 0.6832, 0.625], ["O", 0.1167, 0.4536, 0.9464], ["O", 0.129, 0.072, 0.7443], ["O", 0.3967, 0.4141, 0.9675], ["O", 0.9256, 0.7709, 0.8196], ["O", 0.8843, 0.4982, 0.7955], ["O", 0.9613, 0.5903, 0.8749], ["Ta", 0.5888, 0.6417, 0.4911], ["O", 0.4865, 0.4352, 0.6151], ["O", 0.3155, 0.6149, 0.9428], ["Ta", 0.3157, 0.7975, 0.9226], ["O", 0.0333, 0.2965, 0.7929], ["Ta", 0.8168, 0.0475, 0.6185], ["O", 0.7511, 0.27, 0.4793], ["Ta", 0.5078, 0.9637, 0.5269], ["O", 0.7015, 0.4512, 0.6463], ["O", 0.6563, 0.0865, 0.4337], ["O", 0.5512, 0.9114, 0.5805], ["O", 0.707, 0.6339, 0.7085], ["Ta", 0.2578, 0.9688, 0.7647], ["O", 0.5784, 0.3115, 0.6907], ["Ta", 0.5674, 0.2904, 0.6353], ["O", 0.4433, 0.009, 0.4686], ["O", 0.8819, 0.3434, 0.5363], ["O", 0.6776, 0.958, 0.7627], ["O", 0.5206, 0.4327, 0.8909], ["Ta", 0.573, 0.2805, 0.8589], ["O", 0.2058, 0.1076, 0.4503], ["Ta", 0.6587, 0.7893, 0.7414], ["O", 0.7025, 0.6898, 0.4523], ["O", 0.2685, 0.449, 0.8208], ["Ta", 0.8936, 0.7377, 0.5753], ["O", 0.9444, 0.5827, 0.4941], ["O", 0.4388, 0.174, 0.6354], ["O", 0.2137, 0.2115, 0.6727], ["Ta", 0.4237, 0.4615, 0.7771], ["O", 0.0917, 0.6559, 0.4408], ["O", 0.2527, 0.1912, 0.84], ["O", 0.5229, 0.799, 0.7831], ["Ta", 0.328, 0.0621, 0.6656], ["O", 0.1291, 0.0767, 0.8949], ["O", 0.0511, 0.6973, 0.7098], ["Ta", 0.8881, 0.679, 0.6919], ["O", 0.0002, 0.8695, 0.8886], ["O", 0.4744, 0.6877, 0.892], ["O", 0.5908, 0.6029, 0.9706], ["Ta", 0.4765, 0.5453, 0.9295], ["O", 0.6938, 0.0662, 0.9626], ["Ta", 0.0095, 0.9971, 0.9281], ["O", 0.7013, 0.6186, 0.864], ["O", 0.5999, 0.877, 0.8506], ["Ta", 0.0891, 0.7993, 0.8437], ["O", 0.5539, 0.4876, 0.7408], ["O", 0.882, 0.0932, 0.9139], ["O", 0.365, 0.0383, 0.7192], ["Ta", 0.0781, 0.1281, 0.6906], ["O", 0.3586, 0.9332, 0.8862], ["O", 0.6941, 0.4973, 0.4963], ["O", 0.8864, 0.5041, 0.7047], ["O", 0.2041, 0.7334, 0.8801], ["Ta", 0.1715, 0.6424, 0.749], ["O", 0.9174, 0.4022, 0.4387], ["Ta", 0.557, 0.8499, 0.6369], ["O", 0.877, 0.2816, 0.969], ["O", 0.3249, 0.5709, 0.7427], ["O", 0.3336, 0.971, 0.5326], ["O", 0.908, 0.905, 0.9741], ["Ta", 0.5697, 0.7047, 0.8368], ["O", 0.5555, 0.8142, 0.5047], ["Ta", 0.8453, 0.6237, 0.83], ["O", 0.3634, 0.3485, 0.4406], ["O", 0.3149, 0.1212, 0.9463], ["O", 0.944, 0.0887, 0.653], ["O", 0.1353, 0.6741, 0.8024], ["O", 0.3974, 0.0104, 0.7976], ["O", 0.4608, 0.5914, 0.8151], ["O", 0.0367, 0.6917, 0.9588], ["O", 0.8456, 0.7928, 0.5197], ["Ta", 0.3022, 0.0954, 0.8914], ["O", 0.7099, 0.6867, 0.7932], ["Ta", 0.7542, 0.2093, 0.9385], ["O", 0.8323, 0.1205, 0.5651], ["O", 0.8373, 0.5173, 0.9528], ["Ta", 0.6184, 0.5375, 0.5941], ["O", 0.3033, 0.8367, 0.4446], ["O", 0.8789, 0.9011, 0.5923], ["O", 0.8271, 0.8176, 0.7212], ["Ta", 0.9888, 0.5559, 0.9314], ["O", 0.1946, 0.8936, 0.9491], ["O", 0.3992, 0.9181, 0.6424], ["O", 0.0426, 0.7193, 0.5489], ["O", 0.1707, 0.9891, 0.6653], ["Ta", 0.7327, 0.2328, 0.5374], ["Ta", 0.9474, 0.3859, 0.7511], ["O", 0.1079, 0.8847, 0.4904], ["O", 0.4528, 0.1911, 0.8845], ["Ta", 0.6914, 0.449, 0.706], ["Ta", 0.9894, 0.7546, 0.4897], ["O", 0.9061, 0.8482, 0.44], ["O", 0.7787, 0.6038, 0.5751], ["O", 0.7289, 0.2758, 0.8837], ["O", 0.5411, 0.5931, 0.5476], ["O", 0.1644, 0.9256, 0.8147], ["O", 0.5588, 0.8242, 0.6968], ["O", 0.7034, 0.9372, 0.6447], ["O", 0.9021, 0.7011, 0.6367], ["O", 0.6048, 0.11, 0.5291], ["O", 0.9916, 0.2641, 0.7118], ["O", 0.0787, 0.0996, 0.9756], ["Ta", 0.2073, 0.3061, 0.8022], ["Ta", 0.5675, 0.9809, 0.8059], ["O", 0.6143, 0.1319, 0.8268], ["O", 0.6111, 0.2921, 0.9558], ["O", 0.5317, 0.3598, 0.8109], ["O", 0.4305, 0.8246, 0.9643], ["O", 0.4664, 0.5798, 0.4605], ["Ta", 0.2633, 0.9683, 0.4775], ["O", 0.774, 0.3443, 0.7426], ["O", 0.2469, 0.8156, 0.7441], ["O", 0.6521, 0.3437, 0.5725]]}, "definitions": "The barrier for holes is the channel's valence edge less the insulator's, and that for electrons is the insulator's conduction edge less the channel's. By our own rule, the glass's valence edge passes over one filled level for every 20 anions, which in oxides usually puts it 0.2 to 0.7 eV under the highest, and with nitrogen can put it further. Its conduction edge passes over up to as many empty levels that are spread over fewer than ten atoms.", "run_times": ["r²SCAN and HSE06 on the channel's crystal in our DFT code (8 atoms): 15 s on 16 vCPUs (AMD EPYC).", "melt, quench and vibrations of the glass with PET-MAD, 6 runs (98 atoms): 900 to 1,981 s each on 4 vCPUs (AMD EPYC, Intel Xeon).", "r²SCAN relaxation of the glass in our DFT code, 6 runs (98 atoms): 135 to 507 s each on 16 vCPUs (AMD EPYC, Intel Xeon).", "levels of the glass in our DFT code, once with HSE06 and twice with dielectric-dependent PBE0, 6 runs (98 atoms): 205 to 414 s each on 16 vCPUs (AMD EPYC).", "melt and quench of the insulator on the channel with PET-MAD, 10 runs (212 atoms): 488 to 17,994 s each on 16 vCPUs (AMD EPYC, Intel Xeon).", "r²SCAN relaxation of the stack in our DFT code, 10 runs (212 atoms): 161 to 490 s each on 16 vCPUs (AMD EPYC, Intel Xeon)."]}